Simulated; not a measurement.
{"formula": "Ba2CuIn7", "space_group": "P-4m2", "property": "orbital make-up of the electronic states", "method": {"name": "r²SCAN, with Löwdin's projections of the states", "program": "our DFT code", "known_error": "In our tests on 61 crystals, our DFT code and VASP agreed within 0.05 eV on a centre and 1 point on a share nine times in ten, but another choice of orbitals often changes a share by 10 to 60% of itself, and typically moves a centre by 0.1 eV, or by 0.3 for an early metal's d and 0.7 for a metal's p."}, "notes": ["Our DFT code projects the states on free atoms' orbitals, made orthogonal by Löwdin's method, and our own script averages over energy, so counts and shares are approximate.", "A shell's centre is the mean energy of the middle 80% of its filled states, over all its element's atoms, and its marks are the means around their 10% and 90% points. Its count includes its share of the bonds, so a formally empty shell has one too.", "Energies are from the Fermi level, and states are counted down to −12 eV, or −17 for Ba 5p, In 5s and In 5p. A shell may have gaps between its marks, so its centre is a mean and needn't be a level. Weight in a distant band can pull a mark far out, and the centre too.", "Densities of states are of both spins, and are converged to about 5%, except beside narrow peaks and in dips. Those at the Fermi level are averaged over about 0.1 eV, so beside a steep edge they take in its tail.", "The rest of the states lies in shells that aren't named, such as most elements' outer s, or in no orbital, as between the atoms. Most metals' empty p shells aren't projected on, so their neighbours' counts and shares take in part of that weight.", "The empty d shell of Ba is projected on for the shares, and not for the counts.", "The d shell of Ba is wide enough to take in part of the neighbours' states, so its weight at the Fermi level can be too high.", "These states are calculated without spin–orbit coupling, which would split Ba 5p and In 5p."], "structure": {"cell": {"a": 4.883, "c": 11.995}, "sites": [["Ba", "2g", 0, 0.5, 0.2414], ["Cu", "1a", 0, 0, 0], ["In", "1b", 0.5, 0.5, 0], ["In", "1c", 0.5, 0.5, 0.5], ["In", "1d", 0, 0, 0.5], ["In", "2g", 0, 0.5, 0.6411], ["In", "2g", 0, 0.5, 0.8804]], "relaxed_in": "r²SCAN", "starting_structure": "a calculated one from the Alexandria database"}, "values": {"filled_shells": {"Ba 5p": {"electrons_per_atom": 6.0, "centre_eV": -14.0, "lower_mark_eV": -14.1, "upper_mark_eV": -13.7}, "Cu 3d": {"electrons_per_atom": 9.8, "centre_eV": -2.49, "lower_mark_eV": -2.8, "upper_mark_eV": -2.0}, "In 5s": {"electrons_per_atom": 1.1, "centre_eV": -5.72, "lower_mark_eV": -8.3, "upper_mark_eV": -2.0}, "In 5p": {"electrons_per_atom": 2.3, "centre_eV": -2.72, "lower_mark_eV": -7.4, "upper_mark_eV": -0.5}}, "states_at_the_fermi_level_per_eV_per_atom": 0.31, "mean_states_per_eV_per_atom_in_ranges_from_the_fermi_level": {"−1.5 to 0 eV": 0.47, "−0.3 to 0 eV": 0.42, "0 to 0.3 eV": 0.34, "0 to 1.5 eV": 0.36}, "shares_at_the_fermi_level_percent": {"In 5p": 61, "Ba 5d": 21, "In 5s": 9, "Cu 3d": 3, "the rest": 6}, "states_at_the_fermi_level_per_eV_per_atom_of_its_element": {"Ba 5d": 0.32, "Cu 3d": 0.1, "In 5s": 0.039, "In 5p": 0.27}}, "ground_state": {"method": "r²SCAN", "program": "our DFT code", "energy_above_hull_meV_per_atom": 59, "magnetic_order": "none"}, "notes_on_the_results": {"notes": ["Within 1.5 eV of the Fermi level the density of states, per eV and atom and averaged over about 0.1 eV, is highest (0.64) at +1.35 eV. Within 1.5 eV of the Fermi level it is lowest (0.14) at +0.65 eV."]}, "run_times": {"this_property": ["Our DFT code, r²SCAN single point with density of states, 2 runs (10 atoms, 147 k-points, 1,176-point k-mesh for the density of states): 31 to 39 s each on 16 vCPUs (AMD EPYC).", "Of these, the runs added for the analysis of the shells (methods run: r²SCAN) used 10 vCPU-minutes.", "Of these, the runs added for the analysis of the Fermi level (methods run: r²SCAN) used 8.3 vCPU-minutes.", "A calculation may also rest on runs that weren't added for it."]}}